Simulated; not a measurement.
{"material": "amorphous SiO₂/largely crystalline HfO₂ with an oxide layer of 75% Sn and 25% Ti", "family": "dipole layers between amorphous silica and largely crystalline hafnia", "design": {"dopant": "Ti", "codopant": "Sn", "share": 75}, "added_cations_1e14_per_cm2": {"Sn": 5.44, "Ti": 1.81}, "method": "Learned potentials made this structure. NEP89 quenched the two films, and PET-MAD relaxed them, and then, with every mass set to 25 u, melted the middle of the stack at 5000 K, held it at 3200 K for 4.5 ps, cooled it to 1400 K in 9 ps and then to 100 K, and relaxed it. r²SCAN at 500 eV (PAW, Γ point, dipole correction) then relaxed it for up to 12 steps, towards 0.12 eV/Å. Atoms tagged 0 stayed where the potentials put them, and those tagged 2 moved as one body. The undoped stacks' and crystalline oxides' values were calculated beforehand in the DFT code, with the same PAW files. A threshold shift is the vacuum step of a blank, which is the same stack with a layer of HfO₂, less this stack's.", "check_against_measurements": "This method missed its check: for six elements, differences between mean shifts were 0.32 V off, where 0.25 was allowed and predicting no change gives 0.44. That supports a large change's direction, and not its size. The other quantities are unchecked. No measured shift was compared for Sn. Measured with Ti alone, in other stacks: about +0.25 V for 1 nm of its oxide (Maeng et al., Applied Physics Letters 96, 082905, 2010).", "limits": "There is no silicon channel, gate metal or fixed charge, and the layer was put at the interface by hand. The potentials have no explicit long-range electrostatics. PET-MAD's energies favour large dipoles more than r²SCAN's do, so it probably exaggerates differences between layers. The slab's free faces can set its gap. The melt's height is fixed by an assumed volume for each oxide, which the added thickness mostly repeats.", "note": "This is one small glass. Its step scatters from glass to glass by 0.6 to 1.2 V, depending on the layer, so only the mean of many is a prediction. A state's shares are as the DFT code divides it among the atoms, and another division would give other shares.", "zero_of_the_shifts": "The blank only adds HfO₂ to HfO₂, which should shift nothing, yet its vacuum step lies 0.26 ± 0.05 V from that of the stack with no layer, for an unknown cause. So the zero of these shifts is unsure by about that much, and those from the blank were mostly more negative than the measured ones. This layer's mean shift is negative from the blank and positive from the stack with no layer, so the calculation doesn't show which way it moves a threshold.", "threshold_shift_of_all_cells_V": {"mean": -0.177, "standard_error": 0.064, "cells": 120, "mean_from_the_stack_with_no_layer": 0.059}, "r2SCAN": {"vacuum_step_hafnia_less_silica_eV": -0.218, "slab_gap_eV": 1.309, "highest_filled_state_shares": {"O": 0.95, "Si": 0.0, "Hf": 0.05, "Ti": 0.0, "Sn": 0.0}, "lowest_empty_state_shares": {"O": 0.54, "Si": 0.04, "Hf": 0.0, "Ti": 0.02, "Sn": 0.39}, "threshold_shift_V": -0.748, "largest_force_left_eV_per_angstrom": 0.298, "dopants": {"Sn": {"effective_coordination_number": 4.86, "oxygen_bond_angstrom": 2.036, "share_of_its_oxygens_on_Si": 0.52, "share_of_its_oxygens_on_Hf": 0.4}, "Ti": {"effective_coordination_number": 3.88, "oxygen_bond_angstrom": 1.846, "share_of_its_oxygens_on_Si": 0.25, "share_of_its_oxygens_on_Hf": 0.88}}, "Si_O_Si_bridges": 39, "oxygens_on_one_Si": 18, "O_O_bonds": 0}, "HSE06_on_that_structure": {"vacuum_step_hafnia_less_silica_eV": -0.25, "slab_gap_eV": 2.307}, "structure_from_the_learned_potentials": {"cell_angstrom": [10.5, 10.5, 29.0], "elements": "O Si Si Si O O O Si O O O O O O O Si O O Si Si O O Si O O Si O O Si O Si O Si O Si O O O Si O O O O O Si Si O O O Si O O O O Si O O Si O O O O O Si O Si O Si Si Si O O O O Hf O O O Hf Hf O Hf O Hf Hf O O Hf O O O O Hf O O O O Hf Hf O O O Hf O O Hf O O O O Hf O Hf Hf O O Hf Hf Hf O O O O O O O O O Hf O O Hf Hf Hf Hf O O O O Hf O O O O Ti O O Sn Sn Sn O O O O Ti Sn Sn O Sn O O O O O O O O O", "tags": "000101011001010100111011011100010111100000010000100101010111101011000101121212111112222212121112122222221121222112121211212212111121221211222111111111111111111111111111", "positions_angstrom": [[7.743, 0.365, 5.542], [9.655, 6.299, 8.161], [7.18, 1.645, 6.418], [8.111, 6.16, 10.772], [1.966, 5.513, 5.745], [1.142, 2.272, 10.961], [10.245, 7.582, 7.376], [3.082, 9.442, 10.146], [3.706, 0.404, 10.521], [6.762, 8.245, 5.348], [7.498, 1.3, 7.996], [9.36, 2.585, 9.701], [8.402, 5.485, 7.511], [5.939, 1.952, 10.323], [0.429, 5.288, 8.083], [0.819, 0.422, 14.931], [3.124, 0.401, 6.769], [3.268, 7.054, 7.507], [5.257, 7.272, 10.812], [2.352, 3.331, 11.1], [8.766, 6.063, 12.28], [9.973, 4.476, 5.791], [8.524, 6.392, 13.879], [6.88, 7.247, 10.724], [5.882, 6.712, 7.336], [1.497, 5.39, 13.368], [8.255, 5.205, 15.003], [7.51, 10.046, 10.049], [1.796, 0.036, 7.639], [5.55, 1.588, 6.218], [4.544, 6.226, 8.094], [4.459, 8.569, 10.286], [3.195, 3.532, 8.185], [9.245, 6.672, 9.69], [4.747, 1.396, 11.295], [6.128, 7.582, 20.174], [0.115, 4.681, 13.773], [1.057, 1.199, 8.533], [6.973, 10.341, 8.544], [4.412, 6.795, 5.209], [4.245, 4.676, 7.711], [9.366, 8.758, 5.357], [4.045, 2.17, 8.294], [2.657, 3.935, 9.643], [7.913, 9.271, 5.937], [8.308, 4.665, 6.114], [7.144, 5.593, 5.31], [2.264, 9.379, 8.684], [3.701, 2.621, 11.68], [2.872, 6.86, 5.929], [5.365, 10.351, 8.187], [4.72, 6.185, 9.715], [7.734, 9.245, 7.586], [7.244, 7.397, 13.787], [6.051, 6.814, 5.724], [10.089, 0.19, 10.381], [7.751, 3.126, 6.088], [8.714, 10.306, 11.154], [6.932, 3.398, 12.604], [1.346, 6.906, 12.872], [4.948, 7.059, 12.423], [1.903, 3.441, 7.173], [9.198, 9.029, 12.043], [0.908, 4.65, 6.65], [2.106, 4.537, 12.119], [5.646, 7.262, 13.918], [0.64, 10.018, 6.668], [0.274, 8.526, 6.177], [4.538, 0.976, 7.336], [0.158, 1.612, 9.843], [1.712, 7.989, 5.539], [5.634, 8.817, 17.933], [7.554, 4.73, 10.292], [2.089, 5.719, 21.97], [6.545, 1.835, 18.956], [10.062, 2.224, 21.763], [4.298, 4.986, 17.082], [2.09, 9.22, 21.973], [10.401, 2.052, 19.077], [4.233, 5.672, 19.126], [0.496, 5.014, 16.628], [4.601, 9.144, 19.663], [3.414, 4.179, 20.162], [3.555, 9.218, 23.37], [6.22, 0.475, 22.268], [7.335, 2.226, 21.971], [4.807, 5.724, 21.786], [6.22, 7.473, 22.269], [0.098, 7.972, 17.532], [4.85, 0.472, 23.743], [7.275, 0.182, 14.936], [7.666, 3.975, 23.787], [10.348, 9.235, 19.488], [10.231, 4.205, 19.422], [9.711, 7.37, 14.517], [7.332, 9.225, 21.974], [0.694, 0.453, 20.213], [3.555, 2.218, 23.37], [8.812, 2.223, 23.351], [10.104, 7.474, 23.718], [7.664, 0.476, 23.786], [10.061, 5.723, 21.763], [3.554, 5.718, 23.368], [4.807, 9.224, 21.787], [7.083, 0.627, 17.488], [3.461, 2.275, 20.017], [2.407, 7.468, 23.787], [6.391, 5.834, 18.091], [2.407, 3.968, 23.786], [4.851, 7.47, 23.744], [0.975, 0.469, 22.251], [8.848, 6.242, 18.598], [7.306, 7.687, 18.57], [0.975, 3.968, 22.248], [8.411, 2.386, 19.467], [2.407, 0.468, 23.791], [9.931, 3.709, 15.35], [8.812, 5.722, 23.351], [8.029, 4.428, 19.085], [6.389, 3.908, 20.112], [10.106, 3.97, 23.719], [4.584, 0.537, 16.194], [10.103, 0.473, 23.719], [4.851, 3.972, 23.745], [3.393, 0.145, 19.056], [4.808, 2.225, 21.788], [5.954, 0.397, 20.169], [4.66, 2.368, 18.442], [3.095, 1.266, 17.208], [8.48, 8.909, 19.523], [2.09, 2.217, 21.973], [5.945, 9.712, 16.108], [0.975, 7.47, 22.249], [8.811, 9.223, 23.351], [8.74, 1.011, 16.468], [7.334, 5.724, 21.972], [1.903, 2.313, 18.78], [7.899, 8.431, 16.615], [7.665, 7.473, 23.785], [6.22, 3.974, 22.269], [10.06, 9.223, 21.763], [9.868, 0.269, 18.091], [9.873, 2.579, 17.131], [2.335, 5.646, 18.195], [2.475, 4.739, 16.429], [0.391, 1.945, 14.701], [5.361, 0.932, 12.721], [6.148, 4.675, 16.272], [6.876, 1.761, 13.798], [7.679, 2.829, 10.799], [1.799, 0.217, 16.183], [0.713, 7.452, 20.04], [2.539, 5.302, 14.633], [9.91, 10.102, 15.456], [9.604, 8.351, 16.08], [0.607, 8.639, 12.487], [0.4, 6.005, 18.587], [5.644, 3.18, 14.902], [4.936, 4.242, 13.234], [1.974, 8.936, 11.158], [8.208, 1.116, 12.025], [3.59, 7.479, 19.544], [1.244, 10.063, 13.647], [2.624, 3.001, 16.28], [8.342, 2.466, 15.039], [7.264, 3.492, 17.456], [5.096, 8.458, 14.805], [5.442, 5.815, 14.682]]}, "structure_after_r2SCAN": {"cell_angstrom": [10.5, 10.5, 29.0], "elements": "O Si Si Si O O O Si O O O O O O O Si O O Si Si O O Si O O Si O O Si O Si O Si O Si O O O Si O O O O O Si Si O O O Si O O O O Si O O Si O O O O O Si O Si O Si Si Si O O O O Hf O O O Hf Hf O Hf O Hf Hf O O Hf O O O O Hf O O O O Hf Hf O O O Hf O O Hf O O O O Hf O Hf Hf O O Hf Hf Hf O O O O O O O O O Hf O O Hf Hf Hf Hf O O O O Hf O O O O Ti O O Sn Sn Sn O O O O Ti Sn Sn O Sn O O O O O O O O O", "tags": "000101011001010100111011011100010111100000010000100101010111101011000101121212111112222212121112122222221121222112121211212212111121221211222111111111111111111111111111", "positions_angstrom": [[7.743, 0.365, 5.542], [9.655, 6.299, 8.161], [7.18, 1.645, 6.418], [8.033, 6.207, 10.713], [1.966, 5.513, 5.745], [1.078, 2.318, 10.925], [10.245, 7.582, 7.376], [2.904, 9.408, 10.223], [3.456, 0.452, 10.541], [6.762, 8.245, 5.348], [7.498, 1.3, 7.996], [9.28, 2.652, 9.696], [8.402, 5.485, 7.511], [5.765, 1.945, 10.247], [0.429, 5.288, 8.083], [0.433, 0.432, 14.762], [3.124, 0.401, 6.769], [3.268, 7.054, 7.507], [5.155, 7.222, 10.827], [2.25, 3.387, 11.043], [8.816, 6.12, 12.141], [9.973, 4.476, 5.791], [8.488, 6.396, 13.732], [6.781, 7.276, 10.716], [5.882, 6.712, 7.336], [1.559, 5.355, 13.248], [8.35, 5.153, 14.732], [7.425, 10.065, 10.06], [1.796, 0.036, 7.639], [5.55, 1.588, 6.218], [4.544, 6.226, 8.094], [4.306, 8.562, 10.513], [3.195, 3.532, 8.185], [9.17, 6.699, 9.647], [4.597, 1.372, 11.23], [5.669, 7.037, 19.793], [0.235, 4.612, 13.656], [1.057, 1.199, 8.533], [6.973, 10.341, 8.544], [4.412, 6.795, 5.209], [4.245, 4.676, 7.711], [9.366, 8.758, 5.357], [4.045, 2.17, 8.294], [2.685, 3.915, 9.625], [7.913, 9.271, 5.937], [8.308, 4.665, 6.114], [7.144, 5.593, 5.31], [2.264, 9.379, 8.684], [3.643, 2.762, 11.805], [2.872, 6.86, 5.929], [5.365, 10.351, 8.187], [4.652, 6.199, 9.693], [7.734, 9.245, 7.586], [7.101, 7.235, 13.637], [6.051, 6.814, 5.724], [9.979, 0.262, 10.346], [7.751, 3.126, 6.088], [8.634, 10.35, 11.139], [6.346, 3.394, 12.479], [1.522, 6.952, 13.162], [4.849, 6.588, 12.336], [1.903, 3.441, 7.173], [9.082, 9.078, 12.012], [0.908, 4.65, 6.65], [2.063, 4.75, 11.829], [5.546, 6.937, 13.82], [0.64, 10.018, 6.668], [0.274, 8.526, 6.177], [4.538, 0.976, 7.336], [0.082, 1.652, 9.794], [1.712, 7.989, 5.539], [5.265, 8.452, 17.654], [7.436, 4.758, 10.3], [1.67, 5.366, 21.662], [6.135, 1.54, 18.85], [9.643, 1.871, 21.456], [4.014, 4.856, 17.027], [1.671, 8.866, 21.665], [10.055, 1.739, 18.831], [3.945, 5.448, 19.24], [0.369, 4.883, 16.386], [4.203, 8.827, 19.37], [3.048, 3.838, 20.02], [3.136, 8.865, 23.063], [5.801, 0.122, 21.961], [6.916, 1.873, 21.663], [4.388, 5.371, 21.479], [5.801, 7.12, 21.961], [-0.214, 7.903, 17.292], [4.431, 0.119, 23.435], [6.898, 0.109, 14.812], [7.247, 3.622, 23.48], [9.906, 8.936, 19.206], [9.917, 3.879, 19.224], [9.602, 7.507, 14.282], [6.913, 8.872, 21.666], [0.327, 0.115, 19.883], [3.136, 1.865, 23.063], [8.393, 1.87, 23.044], [9.686, 7.121, 23.41], [7.245, 0.123, 23.478], [9.642, 5.37, 21.456], [3.135, 5.365, 23.061], [4.388, 8.871, 21.48], [6.572, 0.353, 17.327], [3.021, 1.974, 19.786], [1.988, 7.115, 23.479], [6.318, 5.413, 17.736], [1.988, 3.615, 23.479], [4.432, 7.117, 23.436], [0.557, 0.116, 21.944], [8.605, 5.936, 18.326], [6.969, 7.348, 18.234], [0.556, 3.615, 21.941], [8.058, 2.088, 19.154], [1.988, 0.115, 23.484], [9.757, 3.602, 15.107], [8.393, 5.369, 23.043], [7.752, 4.113, 18.809], [6.023, 3.64, 19.784], [9.687, 3.617, 23.412], [4.119, 0.166, 15.853], [9.684, 0.12, 23.411], [4.432, 3.619, 23.437], [3.023, -0.182, 18.742], [4.389, 1.872, 21.48], [5.541, 0.001, 19.89], [4.292, 2.072, 18.225], [2.774, 0.976, 16.99], [8.028, 8.581, 19.24], [1.671, 1.864, 21.665], [5.602, 9.485, 15.916], [0.556, 7.116, 21.941], [8.392, 8.87, 23.043], [8.203, 1.038, 16.366], [6.915, 5.371, 21.664], [1.525, 2.04, 18.506], [7.607, 8.235, 16.354], [7.246, 7.12, 23.478], [5.801, 3.621, 21.962], [9.642, 8.87, 21.456], [9.339, 0.038, 17.81], [9.578, 2.468, 16.874], [2.029, 5.261, 18.149], [2.258, 4.51, 16.37], [0.219, 1.955, 14.379], [5.174, 0.768, 12.59], [5.705, 4.234, 16.239], [6.633, 1.651, 13.62], [7.498, 2.849, 10.69], [1.27, 0.144, 16.1], [0.307, 7.179, 19.761], [2.838, 4.832, 14.233], [9.45, 10.239, 15.182], [9.32, 8.478, 15.921], [0.434, 8.487, 12.574], [0.107, 5.685, 18.42], [5.156, 2.841, 14.786], [4.548, 4.026, 13.3], [1.724, 8.854, 11.125], [8.041, 1.219, 11.946], [3.127, 7.195, 19.435], [1.01, 10.028, 13.571], [2.412, 2.815, 16.128], [8.071, 2.424, 14.736], [6.945, 2.995, 17.166], [4.863, 8.078, 14.66], [5.43, 5.424, 14.502]]}, "run_times": ["melt and quench of 2 cells with the learned potential PET-MAD, 64 runs (168 atoms): 2,033 to 5,583 s each on 4 vCPUs (AMD EPYC, Intel Xeon).", "r²SCAN relaxation, 127 runs (168 atoms): 109 to 1,089 s each on 16 vCPUs (AMD EPYC, Intel Xeon).", "HSE06 single point, 3 runs (168 atoms): 490 to 1,494 s each on 16 vCPUs (AMD EPYC, Intel Xeon)."]}